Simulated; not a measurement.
{"property": "XPS core-level shifts at a defect", "host": "hafnon, HfSiO₄", "formula": "HfSiO4", "space_group": "I4_1/amd", "defect": "Si on a site of Hf next to an interstitial H", "symbol": "Si_Hf–H_i(+1)", "charge": 1, "series": ["Core-level shifts of the host's atoms around an interstitial guest next to Si on a site of Hf in hafnon, HfSiO₄"], "method": "Every value is calculated by DFT, and not measured, in the plane-wave PAW program VASP 6.6.1. The cell has 180 sites, on a lattice from r²SCAN in our DFT code, with one mean-value k-point, a cutoff of 410 eV and the PAW files H, Hf_sv_GW, O and Si_GW. The start is the lowest state of this charge in an earlier search of many sites, shapes and spins, in r²SCAN and HSE06. Its relaxation is in the meta-GGA r²SCAN, as a closed shell. That state's bonds, charges and core levels are used to choose at most three atoms, within 5.5 Å of the defect. On that structure, r²SCAN, the screened hybrid HSE06 and the GGA PBEsol give each one's binding energy as the difference of two total energies (ΔSCF), without and with a whole core hole. Its electron leaves the cell, the valence electrons relax, and the atoms and the other core electrons are held. The hole has no spin, and there is no spin–orbit coupling. Such an energy holds a constant of the PAW file, so only its shift is given, from a reference in the same supercell. Our own code aligns each cell with the perfect one by its far atoms' core levels, and takes out the potential of a charged defect's images, as Kumagai and Oba's point charges (Phys. Rev. B 89, 195205) in the crystal's calculated static permittivity. Bader charges are from critic2, with the smooth valence density summed in the whole density's basins, so they can differ from all-electron ones. The warm-ups start from neutral atoms' density, which in a charged cell draws a harmless warning from VASP's mixer (BRMIX).", "definitions": "A positive shift is to a higher binding energy. It's that between two peaks of one sample, with one Fermi level, in the limit of few defects. A defect that moves the Fermi level also moves all the peaks together, which isn't counted. A charged defect's own potential is counted, with no screening by free carriers or by a nearby defect of the other sign. The initial-state part is from the Kohn–Sham core level in the ground state, and the screening part is the rest, which is negative where the electrons screen the hole better than at the reference. The final state is the one that an SCF with a closed shell reached, and there are no satellites, widths or intensities. Few atoms lie beside a dilute defect, so a shift doesn't show that its peak could be seen. A small v is a vacancy.", "lab_check": "This method missed its lab check, whose mark was a mean miss of 25%. On 36 shifts of a host's atom with one or two known bonds changed, r²SCAN's mean miss was 0.63 eV, or 56% of the measured shifts' mean size (59% in HSE06 and 52% in PBEsol). Of the 34 that were measured at 0.3 eV or more, it gave 33 the right sign and 1 almost no shift, but it gave the smaller shift of Si–H in silicon the wrong sign. All are lines of O, C, Si, Ge or As, so no metal's line was checked, and none was measured at a lone defect in a bulk crystal. They are of the same bond at a surface, at an interface or in a film, where its strain, screening and charge differ. Our shift was too large in 13 of the 14 where our defect was charged (mostly O–H), and too small in 15 of the 22 where it was neutral. On 6 shifts between two forms of a guest, mostly in heavily doped or implanted samples, r²SCAN's mean miss was 2.55 eV (89%), with every sign right. Most of that miss is from two shifts in SiO₂ between forms of opposite charge, which it made about 2.5 times too large.", "known_error": "In our tests in r²SCAN, a cell about twice as large moved 35 shifts at 16 charged defects by a mean 0.02 eV (1.5% of their mean size) and at most 0.08, and 12 shifts at 6 neutral ones by a mean 0.04 eV (6%) and at most 0.15, at a deep defect in silicon. A cutoff of 600 eV with harder PAW files for the light elements moved 20 shifts by a mean 0.01 eV (0.7%). Like atoms' core levels in the perfect cells differ by up to 0.04 eV, and mostly by under 0.01, so a shift of under 0.1 eV means little. Searching 61 defects again, with three times the random moves, found a lower state at 7 of their 183 stable charges (4%).", "notes": ["H has no core level.", "In our tests on a few gas molecules, the frozen core of this PAW file for Si made Si 2p shifts about 10% larger than all-electron ΔSCF's in PySCF with bonds to F or Cl, and about 20% with bonds to O."], "lines": [{"line": "Si 2p", "atom": "Si2", "which": "part of the defect itself, on no site of Si's own or sharing one", "neighbours_in_r²SCAN": "5 O at 1.69 to 1.96 Å and 1 Si at 2.53 Å", "Bader_charge_in_r²SCAN_e": 3.2, "against": "the line of Si in the perfect crystal", "shift_eV": {"r²SCAN": 2.64, "HSE06": 2.72, "PBEsol": 2.47}, "agreement_between_methods": "The three methods agree on the sign. They span 0.25 eV, or 10% of their mean size.", "parts_in_r²SCAN_eV": {"initial_state": 2.86, "screening": -0.22}, "alignment_and_images_included_in_r²SCAN_eV": 0.22, "reference_sites_in_r²SCAN": [{"neighbours": "4 O at 1.62 Å", "Bader_charge_e": 3.19}]}, {"line": "O 1s", "atom": "O3", "which": "an O that is bonded to H, and is on or near a site of its own, 1.0 Å from the nearest part of the defect", "neighbours_in_r²SCAN": "1 H at 1.00 Å, 1 Si at 1.66 Å and 1 Hf at 2.38 Å", "Bader_charge_in_r²SCAN_e": -1.5, "against": "the line of O in the perfect crystal", "shift_eV": {"r²SCAN": 1.74, "HSE06": 1.73, "PBEsol": 1.61}, "agreement_between_methods": "The three methods agree on the sign. They span 0.13 eV, or 8% of their mean size.", "parts_in_r²SCAN_eV": {"initial_state": 1.28, "screening": 0.46}, "alignment_and_images_included_in_r²SCAN_eV": 0.21, "reference_sites_in_r²SCAN": [{"neighbours": "1 Si at 1.62 Å and 2 Hf at 2.12 to 2.26 Å", "Bader_charge_e": -1.48}]}, {"line": "O 1s", "atom": "O4", "which": "of the O at and around the defect, the one with the largest initial-state shift, which is on or near a site of its own, 1.7 Å from the nearest part of the defect", "neighbours_in_r²SCAN": "2 Si at 1.67 to 1.69 Å and 1 Hf at 2.19 Å", "Bader_charge_in_r²SCAN_e": -1.59, "against": "the line of O in the perfect crystal", "shift_eV": {"r²SCAN": 1.82, "HSE06": 1.83, "PBEsol": 1.74}, "agreement_between_methods": "The three methods agree on the sign. They span 0.09 eV, or 5% of their mean size.", "parts_in_r²SCAN_eV": {"initial_state": 1.44, "screening": 0.38}, "alignment_and_images_included_in_r²SCAN_eV": 0.21, "reference_sites_in_r²SCAN": [{"neighbours": "1 Si at 1.62 Å and 2 Hf at 2.12 to 2.26 Å", "Bader_charge_e": -1.48}]}], "structure_in_r²SCAN": {"shape": "One H lies between the sites, with 1 O at 1.00 Å. One Si lies 0.78 Å from an 8-fold site of Hf, with 5 O at 1.69 to 1.96 Å and 1 Si at 2.53 Å. Those two atoms are 2.53 Å apart.", "largest_force_eV_per_Å": 0.03, "triplet_above_the_closed_shell_at_this_structure_and_k_point_eV": 5.25, "nearest_and_most_shifted_atoms": {"columns": "atom, x, y and z (Å from the defect's middle), Bader charge (e), and initial-state shift (eV; Hf 4f, O 1s and Si 2p) from its own site in the perfect crystal, or for one of the defect's own atoms from its reference", "rows": ["H1 -0.916 0.371 0.791 +0.69 –", "Si2 0.916 -0.371 -0.790 +3.20 +2.86", "O3 -1.612 -0.220 0.384 -1.50 +1.28", "O4 1.758 -0.357 -2.255 -1.59 +1.44", "O5 0.311 0.911 1.866 -1.49 -0.23", "O6 2.374 -0.352 0.135 -1.58 +1.26", "O7 0.594 -2.078 -0.645 -1.59 +1.01", "O8 0.587 1.358 -0.654 -1.59 +1.04", "O9 -0.611 -0.357 -2.025 -1.55 +0.88", "Si10 -2.914 -0.342 1.403 +3.19 +0.43", "Si11 0.439 -0.348 -3.275 +3.18 +0.76", "Si12 0.427 -0.357 2.856 +3.19 -0.26", "O13 -1.598 2.863 0.937 -1.49 +0.27", "O14 -2.893 0.872 2.469 -1.48 +0.30", "O15 0.469 -1.657 1.943 -1.47 -0.66", "Hf16 0.472 2.903 1.412 +2.73 +0.15", "Si17 3.608 -0.351 1.281 +3.19 +0.83"]}, "primitive_cell_Å": ["3.2906 3.2906 2.9854", "-3.2906 -3.2906 2.9854", "3.2906 -3.2906 -2.9854"], "supercell_matrix": [[3, 1, 1], [-1, 0, 2], [-2, -3, -2]], "nearest_image_Å": 13.7}, "run_times": ["r²SCAN relaxation in VASP, with core levels and a triplet's single point (181 atoms): 2,054 s on 16 vCPUs (AMD EPYC).", "r²SCAN relaxation of the perfect cell in VASP, with core levels (180 atoms): 632 s on 16 vCPUs (AMD EPYC).", "r²SCAN single point in VASP, and its Bader charges in critic2, 2 runs (180 to 181 atoms): 312 to 389 s each on 16 vCPUs (Intel Xeon).", "r²SCAN single points without a core hole and with each, in VASP, from a semilocal warm-up, 3 runs (180 to 181 atoms): 957 to 1,190 s each on 16 vCPUs (AMD EPYC).", "HSE06 single point without a core hole, in VASP, from a semilocal warm-up, 2 runs (180 to 181 atoms): 2,839 to 2,858 s each on 16 vCPUs (AMD EPYC).", "HSE06 single point with a core hole, in VASP, from a semilocal warm-up, 5 runs (180 to 181 atoms): 2,060 to 2,931 s each on 16 vCPUs (AMD EPYC).", "PBEsol single points without a core hole and with each, in VASP, from a semilocal warm-up, 3 runs (180 to 181 atoms): 499 to 626 s each on 16 vCPUs (AMD EPYC, Intel Xeon).", "PBEsol single point without a core hole, in VASP, from a semilocal warm-up (180 atoms): 259 s on 16 vCPUs (AMD EPYC)."]}